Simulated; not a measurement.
{"formula": "LiEu2Al(CN2)4", "space_group": "C2/c", "property": "magnetic ground state among collinear orders", "method": {"name": "r²SCAN", "program": "dft", "known_error": "On compounds whose moments are Eu's in our tests, it told rightly whether a magnet has a net moment or is an antiferromagnet in 40 of 65, gave a net moment to 25 of the 51 antiferromagnets, and gave moments to all 6 that have no magnetic order. Its competing phases and elements may have used any of our builds. Put on one zero, their energies agreed within 0.13 meV per atom in nine of ten, but about one magnetic run in fifty ended in another state."}, "notes": ["The moments are spins alone, and a site's is that within a sphere whose radius is about 0.4 of its atom's shortest bond.", "A label such as Eu1 counts that element's sites, in the structure's order.", "r²SCAN can make the volume of a compound of divalent Eu 5% too small.", "r²SCAN puts europium's filled 4f states too high, so the real gap may be much wider than r²SCAN's."], "caution": "Some of these results are doubtful; see the notes after them.", "structure": {"cell": {"a": 7.188, "b": 19.816, "c": 7.189, "beta": 119.97}, "sites": [["Li", "4e", 0, 0.1304, 0.25], ["Eu", "4e", 0, 0.6272, 0.25], ["Eu", "4e", 0, 0.8728, 0.25], ["Al", "4e", 0, 0.3676, 0.25], ["C", "8f", 0.1261, 0.2511, 0.1239], ["C", "8f", 0.2348, 0.4787, 0.4833], ["N", "8f", 0.1208, 0.3139, 0.1285], ["N", "8f", 0.1345, 0.1904, 0.1162], ["N", "8f", 0.2211, 0.4156, 0.4704], ["N", "8f", 0.2471, 0.0389, 0.9993]], "relaxed_in": "r²SCAN", "starting_structure": "a calculated one from the Open Quantum Materials Database"}, "values": {"magnetic_order": "ferromagnetic", "kind_of_order_is_decided_in_this_method": false, "net_moment_μB_per_formula_unit": 14.0, "magnetisation_T": 0.74, "site_moments_μB": {"Eu1": 6.73, "Eu2": 6.72}, "list_of_orders": [{"order": "parallel spins", "energy_meV_per_magnetic_atom": 0}, {"order": "spins opposed in none of the Eu1–Eu2 pairs at 3.60 Å, none at 4.87 Å, half at 6.19 Å and all at 6.22 Å", "energy_meV_per_magnetic_atom": 0.4}, {"order": "spins opposed in none of the Eu1–Eu2 pairs at 3.60 Å, none at 4.87 Å, all at 6.19 Å and none at 6.22 Å", "energy_meV_per_magnetic_atom": 0.5}, {"order": "spins opposed in none of the Eu1–Eu2 pairs at 3.60 Å, all at 4.87 Å, none at 6.19 Å and none at 6.22 Å", "energy_meV_per_magnetic_atom": 0.7}]}, "ground_state": {"method": "r²SCAN", "program": "dft", "energy_above_hull_meV_per_atom": 7}, "notes_on_the_results": {"notes": ["By their coarse meshes of k-points, the list's energies can be several meV off.", "The magnetic order is undecided, since the lowest states are too close to rank with confidence. One of them has opposed spins and no net moment, and the values are for another. The pairs that N bridges at over 140° are Eu–N–Eu at 6.22 Å (149°).", "This is the lowest state found from 24 collinear starts. The list's distances and energies, per Eu, are from rougher runs with fewer k-points, on the structure relaxed from parallel spins. With the full k-points, and relaxed only where that promised a gain, the best other state lies 0.4 meV per Eu higher. The gap depends on the order: in r²SCAN and on the same k-points, another state, with opposed spins and no net moment, has a gap that is 0.09 eV wider. The list leaves out further states, from +1.0 up."]}}